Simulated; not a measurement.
{"formula": "Rb4NaTl3I8", "space_group": "R-3m", "property": "orbital make-up of the electronic states", "method": {"name": "r²SCAN+rVV10, with Löwdin's projections of the states", "program": "our DFT code", "known_error": "In our tests on 61 crystals, our DFT code and VASP agreed within 0.05 eV on a centre and 1 point on a share nine times in ten, but another choice of orbitals often changes a share by 10 to 60% of itself, and typically moves a centre by 0.1 eV, or by 0.3 for an early metal's d and 0.7 for a metal's p."}, "notes": ["Our DFT code projects the states on free atoms' orbitals, made orthogonal by Löwdin's method, and our own script averages over energy, so counts and shares are approximate.", "A shell's centre is the mean energy of the middle 80% of its filled states, over all its element's atoms, and its marks are the means around their 10% and 90% points. Its count includes its share of the bonds, so a formally empty shell has one too.", "Energies are from the valence-band top, and states are counted down to −17 eV. A shell may have gaps between its marks, so its centre is a mean and needn't be a level. Weight in a distant band can pull a mark far out, and the centre too.", "The shares of the highest filled and the lowest empty state are means over any states that are degenerate with them. Those within 0.3 eV can differ, since a flatter band nearby can outweigh that state.", "The rest of the states lies in shells that aren't named, such as most elements' outer s, or in no orbital, as between the atoms. Most metals' empty p shells aren't projected on, so their neighbours' counts and shares take in part of that weight.", "These states are calculated without spin–orbit coupling, which would split I 5p, Rb 4p and Tl 6p.", "The remaining notes are on the crystal's structure and ground state.", "Without spin–orbit coupling, the gap in r²SCAN+rVV10 of a halide of Tl or Pb is typically about 10% too narrow.", "With spin–orbit coupling a gap in r²SCAN+rVV10 is usually too narrow, so it needn't be nearer the real one than the gap without."], "structure": {"cell": {"a": 10.005, "c": 24.51}, "sites": [["Rb", "3a", 0, 0, 0], ["Rb", "9e", 0.5, 0, 0], ["Na", "3b", 0, 0, 0.5], ["Tl", "9d", 0.5, 0, 0.5], ["I", "6c", 0, 0, 0.2463], ["I", "18h", 0.1604, 0.8396, 0.5766]], "relaxed_in": "r²SCAN+rVV10", "starting_structure": "a calculated one from the Alexandria database"}, "values": {"filled_shells": {"Rb 4p": {"electrons_per_atom": 6.0, "centre_eV": -9.97, "lower_mark_eV": -10.3, "upper_mark_eV": -9.8}, "Tl 6s": {"electrons_per_atom": 2.0, "centre_eV": -3.61, "lower_mark_eV": -4.4, "upper_mark_eV": -0.1}, "Tl 6p": {"electrons_per_atom": 0.9, "centre_eV": null, "lower_mark_eV": null, "upper_mark_eV": -1.1}, "I 5p": {"electrons_per_atom": 5.5, "centre_eV": -1.1, "lower_mark_eV": -2.0, "upper_mark_eV": -0.4}}, "shares_within_0.3_eV_of_the_valence_band_top_percent": {"I 5p": 75, "Tl 6s": 22, "the rest": 2}, "shares_within_0.3_eV_of_the_conduction_band_bottom_percent": {"Tl 6p": 68, "I 5p": 5, "the rest": 27}, "shares_of_the_highest_filled_state_percent": {"I 5p": 76, "Tl 6s": 22, "the rest": 1}, "shares_of_the_lowest_empty_state_percent": {"Tl 6p": 63, "I 5p": 3, "the rest": 34}}, "ground_state": {"method": "r²SCAN+rVV10", "program": "our DFT code", "energy_above_hull_meV_per_atom": 22, "magnetic_order": "none"}, "notes_on_the_results": {"notes": ["Part of Tl 6p lies far down, among the s bands, which pull its lower mark down to −11.4 eV, and can pull its centre too, which comes out at −2.89 eV, so neither is given as a value.", "The highest energy at which Rb 4p holds most of the states is −9.65 eV, and the next band begins 5.25 eV above that."]}, "run_times": {"this_property": ["Our DFT code, r²SCAN+rVV10 single point with density of states (16 atoms, 3×3×3 k-mesh, 7×7×7 k-mesh for the density of states): 64 s on 16 vCPUs (Intel Xeon)."]}}